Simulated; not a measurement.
{"property": "how strain changes a hop's barrier", "host": "zinc-blende GaAs", "formula": "GaAs", "defect": "Be on a site of Ga paired with a vacancy of Ga", "symbol": "Be_Ga–v_Ga", "method": "Plane-wave PAW DFT, in a supercell of 256 sites with one k-point away from Γ, Gaussian smearing of 0.01 eV and no symmetry, at 0 K and without vibrations, dispersion or spin–orbit coupling. The starts are the lowest form and the highest saddle of the lowest path for long-range travel that a search with elastic bands had found in r²SCAN, without strain and with an older build. That path keeps the vacancy within 5.6 Å of the guest. r²SCAN relaxed the atoms to 0.005 eV/Å without strain, and to 0.01 at each strain of the series. The saddle, to twice those forces, came from a minimum-mode search that tested its curvature and order once but not its ends, and was mostly followed by relaxations across that mode and our own Newton steps along it. HSE06, PBEsol and DD-r²SCAN each moved the atoms again, without strain. Each method has its own lattice and elastic constants, and its cutoff's middle is 450 eV in r²SCAN, 390 eV in HSE06, 390 eV in PBEsol and 450 eV in DD-r²SCAN. DD-r²SCAN is a dielectric-dependent global hybrid on r²SCAN, whose 8.6% of exact exchange is the inverse of r²SCAN's optical permittivity. Each relaxed cell was searched for lower electronic states. A strained one starts from the unstrained structure and magnetic order, so another form may come lower under strain. Dipoles come from the stress less the perfect supercell's, averaged over the defect's own symmetry. Charged formation energies have Kumagai and Oba's correction, with r²SCAN's static permittivity and its slope in the strain. Their dipoles take the band edge's own slope, in place of the program's estimated offset. A barrier is a plain difference of energies.", "known_error": "This kind missed its check against measurements. The main methods missed five measured migration volumes, all small, by 93% of their mean size on average. Only one was in a host with a gap, germanium, where r²SCAN has the right sign but over twice the size. No saddle's anisotropy was checked. A migration volume can depend on the supercell's size, mostly in oxides and Ge. In r²SCAN a larger supercell changed 13 of 77 migration volumes by over 10% and 0.5 Å³, with a median of 19% among those. Ten of them were among the 32 in oxides, and two among the five in Ge.", "definitions": "Strain and stress are positive in tension. The conventional cell's a lies along x and its b in the plane of x and y, and tensors are listed as xx, yy, zz, yz, xz and xy. The elastic dipole is minus the formation energy's slope in the strain, with the atoms' chemical potentials fixed. The relaxation volume is that energy's slope in the pressure, where 1 Å³ is 6.24 meV/GPa. It's the crystal's change of volume at a fixed number of sites. An atom's listed neighbours are only its nearest, and may leave out bonds that are over about a tenth longer. So these volumes and the series leave out the new site that a vacancy's atom may take elsewhere, which its formation volume and enthalpy would include. A charged defect's values depend on where its electrons go, and have the Fermi level tied to the valence band's top unless they name the conduction band. Where a strain splits either edge, dipoles and slopes take its mean. The barrier is the saddle's energy over the lowest form's, which needn't lie beside it, and leaves out the defect's formation. The migration dipole is the saddle's less the mean over the lowest form's orientations, and a positive migration volume means that pressure raises the barrier. Under biaxial strain the crystal is a film on the named plane with a free face, and under uniaxial stress a bar along the named direction with free sides, both by linear elasticity. Slopes are for the printed orientation under each equivalent plane or direction. The series takes at each sign the one that lowers the energy most, as if the defect could turn, and does so for the form and the saddle separately, so it gives the easiest copy of this hop, which needn't be enough for long-range travel. The barrier's slopes hold only while a strain splits the lowest form's orientations by less than kT.", "notes": ["The guest and the vacancy have formal charges of one sign, so the pair may not stay together.", "At the charge -4: In the search this pair lay above its separated parts at every Fermi level, so it isn't bound, and would last only while they can't move.", "This charge needn't be the stable one at a given Fermi level.", "PBEsol has no value for the saddle, since an atom moved 0.45 Å from r²SCAN's structure.", "In r²SCAN the correction for the charge's images gives +6 Å³ of the relaxation volume of the saddle, which is less sure for that.", "At a volume change of -1.5% in r²SCAN, the saddle may have changed its form, as an atom moved 0.45 Å.", "At a biaxial strain of -2% in r²SCAN, the saddle may have changed its form, as an atom moved 0.45 Å.", "At a biaxial strain of -1% in r²SCAN, the saddle may have changed its form, as an atom moved 0.45 Å."], "host_crystal": {"space_group": "F-43m", "a_b_c_Å": {"r²SCAN": [5.668, 5.668, 5.668], "HSE06": [5.684, 5.684, 5.684], "PBEsol": [5.659, 5.659, 5.659], "DD-r²SCAN": [5.658, 5.658, 5.658]}, "volume_per_atom_Å3": {"r²SCAN": 22.76, "HSE06": 22.95, "PBEsol": 22.66, "DD-r²SCAN": 22.64}, "bulk_modulus_GPa": {"r²SCAN": 72, "HSE06": 72, "PBEsol": 69, "DD-r²SCAN": 75}, "elastic_constants_in_r²SCAN_GPa": {"C11": 117, "C12": 50, "C44": 60}, "band_gap_eV": {"r²SCAN": 0.96, "HSE06": 1.28, "PBEsol": 0.43, "DD-r²SCAN": 1.4}, "gap_under_pressure_meV_per_GPa": {"r²SCAN": 110.7, "HSE06": 117.0, "PBEsol": 107.0, "DD-r²SCAN": 113.9}}, "lowest_form": {"charge": -4, "net_spin_μB": 0, "structure_in_r²SCAN": {"point_group_within_0.04_Å": "m", "in_words": "One Be has 4 As at 2.26 to 2.32 Å, and lies on a site of Ga, which in the perfect crystal has 4 neighbours at a mean 2.45 Å. A site of Ga, which in the perfect crystal has 4 neighbours at a mean 2.45 Å, is empty, with 4 As at 2.17 to 2.30 Å from its middle.", "nearest_atoms_Å": ["Be 1.40 -1.40 0.04", "As -2.65 2.65 1.22", "As -2.65 0.14 -1.29", "As -0.14 2.65 -1.29", "As 0.01 -0.01 1.14", "As 2.76 -2.76 1.29", "As 2.73 -0.10 -1.35", "As 0.10 -2.73 -1.35"]}, "Bader_charges_and_volumes_in_r²SCAN": "Be +1.57 e and 2.8 Å³; the perfect host's As -0.77 e and 28.9 Å³; the perfect host's Ga +0.77 e and 16.6 Å³", "elastic_dipole_eV": {"r²SCAN": [-9.8, -9.8, -10.0, -0.3, 0.3, -0.1], "HSE06": [-10.0, -10.0, -10.3, -0.3, 0.3, -0.2], "PBEsol": [-12.0, -12.0, -12.3, -0.3, 0.3, -0.2], "DD-r²SCAN": [-9.6, -9.6, -9.8, -0.3, 0.3, -0.1]}, "relaxation_volume_Å3": {"r²SCAN": -21.8, "HSE06": -22.5, "PBEsol": -28.0, "DD-r²SCAN": -20.6}, "relaxation_volume_with_the_Fermi_level_at_the_conduction_band_Å3": {"r²SCAN": -92.7, "HSE06": -97.5, "PBEsol": -96.6, "DD-r²SCAN": -93.6}}, "saddle": {"charge": -4, "net_spin_μB": 0, "structure_in_r²SCAN": {"point_group_within_0.04_Å": "1", "in_words": "One Be lies between the sites, with 1 As at 2.13 Å and 2 As at 2.39 to 2.51 Å. A site of Ga, which in the perfect crystal has 4 neighbours at a mean 2.45 Å, is empty, with 3 As at 2.15 to 2.26 Å and 1 As at 2.93 Å from its middle. A site of Ga, which in the perfect crystal has 4 neighbours at a mean 2.45 Å, is empty, with 4 As at 2.15 to 2.35 Å from its middle. The host's other largest moves are As by 0.51 Å and As by 0.30 Å.", "nearest_atoms_Å": ["Be -0.27 -0.15 -0.35", "As -0.23 0.41 1.71", "As 2.78 -2.58 1.44", "As -2.54 2.73 1.42", "As 2.76 -0.02 -1.13", "As 0.06 2.67 -1.15", "As 0.12 -2.50 -1.15", "As -2.49 0.02 -1.21"]}, "Bader_charges_and_volumes_in_r²SCAN": "Be +1.55 e and 3.7 Å³", "elastic_dipole_eV": {"r²SCAN": [-9.4, -10.9, -4.9, -0.9, -0.9, 1.6], "HSE06": [-9.9, -11.3, -5.4, -0.9, -0.8, 1.5], "DD-r²SCAN": [-9.3, -10.8, -4.6, -0.9, -0.9, 1.6]}, "relaxation_volume_Å3": {"r²SCAN": -18.6, "HSE06": -19.8, "DD-r²SCAN": -17.6}, "relaxation_volume_with_the_Fermi_level_at_the_conduction_band_Å3": {"r²SCAN": -89.5, "HSE06": -94.8, "DD-r²SCAN": -90.6}}, "hop": {"largest_moves_between_its_ends": "Be by (-2.8, 2.8, 0.0) Å", "barrier_eV": {"r²SCAN": 2.06, "HSE06": 2.09, "DD-r²SCAN": 2.1}, "migration_dipole_eV": {"r²SCAN": [0.4, -1.0, 4.9, -0.9, -0.9, 1.6], "HSE06": [0.2, -1.2, 4.7, -0.9, -0.8, 1.5], "DD-r²SCAN": [0.3, -1.1, 5.0, -0.9, -0.9, 1.6]}, "migration_volume_Å3": {"r²SCAN": 3.2, "HSE06": 2.7, "DD-r²SCAN": 3.0}, "slopes_of_the_barrier": {"meV_per_%_of_biaxial_strain": {"(0 0 1)": {"r²SCAN": 49, "HSE06": 50, "DD-r²SCAN": 50}, "(0 1 0)": {"r²SCAN": -62, "HSE06": -59, "DD-r²SCAN": -63}, "(1 0 0)": {"r²SCAN": -36, "HSE06": -33, "DD-r²SCAN": -36}}, "meV_per_%_of_strain_under_uniaxial_stress": {"[1 1 0]": {"r²SCAN": 7, "HSE06": 10, "DD-r²SCAN": 8}, "[1 -1 0]": {"r²SCAN": 41, "HSE06": 40, "DD-r²SCAN": 41}, "[1 0 -1]": {"r²SCAN": -40, "HSE06": -37, "DD-r²SCAN": -40}, "[0 1 1]": {"r²SCAN": -8, "HSE06": -8, "DD-r²SCAN": -9}, "[0 1 -1]": {"r²SCAN": -27, "HSE06": -25, "DD-r²SCAN": -27}, "[1 0 1]": {"r²SCAN": -22, "HSE06": -21, "DD-r²SCAN": -22}}}, "classical_rates_with_an_assumed_prefactor_of_1e13_per_s": {"at_400_°C": {"log10_of_hops_per_s": {"r²SCAN": -2.4, "HSE06": -2.7, "DD-r²SCAN": -2.7}, "factor_at_1_GPa_of_pressure": {"r²SCAN": 0.71, "HSE06": 0.74, "DD-r²SCAN": 0.72}, "range_of_the_methods_in_decades": 0.3}}}, "agreement_of_the_methods": "Each of the defect's volumes and slopes has 3 to 4 methods. Of the 14 that aren't close to zero, they agree on every sign, and their range is a median 8% of the largest size.", "series_in_r²SCAN": {"hydrostatic_pressure": {"volume_change_%": [-1.5, 0.0, 1.5], "pressure_GPa": [1.13, 0.0, -1.05], "lowest_form": {"mean_distance_from_Be_to_its_4_nearest_As_Å": [2.286, 2.299, 2.313], "mean_distance_from_an_empty_site_of_Ga_to_its_neighbours_Å": [2.173, 2.204, 2.237]}, "saddle": {"mean_distance_from_Be_to_its_1_nearest_As_Å": [2.132, 2.131, 2.134], "mean_distance_from_an_empty_site_of_Ga_to_its_neighbours_Å": [2.269, 2.306, 2.338]}, "barrier_eV": [2.071, 2.058, 2.032]}, "biaxial_strain_on_(0 0 1)_unless_another_is_named": {"strain_%": [-2.0, -1.0, 0.0, 1.0, 2.0], "stress_GPa": [-2.68, -1.29, 0.0, 1.2, 2.31], "volume_change_per_unit_strain": 1.15, "lowest_form": {"plane": ["(0 1 0)", "(0 1 0)", null, "(0 0 1)", "(0 0 1)"], "mean_distance_from_Be_to_its_4_nearest_As_Å": [2.277, 2.288, 2.299, 2.308, 2.317], "mean_distance_from_an_empty_site_of_Ga_to_its_neighbours_Å": [2.16, 2.182, 2.204, 2.231, 2.258]}, "saddle": {"plane": ["(0 0 1)", "(0 0 1)", null, "(0 1 0)", "(0 1 0)"], "mean_distance_from_Be_to_its_1_nearest_As_Å": [2.146, 2.141, 2.131, 2.141, 2.151], "mean_distance_from_an_empty_site_of_Ga_to_its_neighbours_Å": [2.254, 2.274, 2.306, 2.33, 2.353]}, "barrier_eV": [1.906, 1.99, 2.058, 1.99, 1.912]}, "uniaxial_stress_along_[1 1 0]_unless_another_is_named": {"strain_%": [-1.0, 0.0, 1.0], "stress_GPa": [-1.26, 0.0, 1.19], "volume_change_per_unit_strain": 0.56, "lowest_form": {"direction": ["[1 0 -1]", null, "[1 -1 0]"], "mean_distance_from_Be_to_its_4_nearest_As_Å": [2.294, 2.299, 2.302], "mean_distance_from_an_empty_site_of_Ga_to_its_neighbours_Å": [2.194, 2.204, 2.218]}, "saddle": {"direction": ["[1 -1 0]", null, "[1 0 -1]"], "mean_distance_from_Be_to_its_1_nearest_As_Å": [2.135, 2.131, 2.132], "mean_distance_from_an_empty_site_of_Ga_to_its_neighbours_Å": [2.289, 2.306, 2.322]}, "barrier_eV": [2.017, 2.058, 2.017]}}, "run_times": ["r²SCAN relaxation and search for lower states of the perfect supercell, in the DFT code (256 atoms): 281 s on 32 vCPUs (AMD EPYC).", "r²SCAN relaxation and search for lower states, in the DFT code (255 atoms): 673 s on 32 vCPUs (AMD EPYC 9755).", "r²SCAN relaxations and searches for lower states under strain of the perfect supercell, in the DFT code, 5 runs (256 atoms): 473 to 864 s each on 32 vCPUs (AMD EPYC).", "r²SCAN relaxations and searches for lower states under strain, in the DFT code (255 atoms): 4,690 s on 32 vCPUs (AMD EPYC 9755).", "r²SCAN saddle search and search for lower states, in the DFT code (255 atoms): 2,735 s on 32 vCPUs (AMD EPYC 9755).", "r²SCAN saddle searches and searches for lower states under strain, in the DFT code (255 atoms): 13,248 s on 32 vCPUs (Intel Xeon 6975P-C).", "HSE06 relaxation and search for lower states of the perfect supercell, in the DFT code (256 atoms): 90 s on one H200.", "HSE06 relaxation and search for lower states, in the DFT code (255 atoms): 98 s on one H100.", "HSE06 saddle search and search for lower states, in the DFT code (255 atoms): 103 s on one H100.", "PBEsol relaxation and search for lower states of the perfect supercell, in the DFT code (256 atoms): 171 s on 32 vCPUs (AMD EPYC).", "PBEsol relaxation and search for lower states, in the DFT code (255 atoms): 334 s on 32 vCPUs (Intel Xeon 6975P-C).", "PBEsol saddle search and search for lower states, in the DFT code (255 atoms): 1,930 s on 32 vCPUs (AMD EPYC 9755).", "DD-r²SCAN relaxation and search for lower states of the perfect supercell, in the DFT code (256 atoms): 122 s on one H200.", "DD-r²SCAN relaxation and search for lower states, in the DFT code (255 atoms): 135 s on one H100.", "DD-r²SCAN saddle search and search for lower states, in the DFT code (255 atoms): 135 s on one H100."]}